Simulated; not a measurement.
{"formula": "MgCuGe", "space_group": "I4/mmm", "property": "orbital make-up of the electronic states", "method": {"name": "r²SCAN, with Löwdin's projections of the states", "program": "our DFT code", "known_error": "In our tests on 61 crystals, our DFT code and VASP agreed within 0.05 eV on a centre and 1 point on a share nine times in ten, but another choice of orbitals often changes a share by 10 to 60% of itself, and typically moves a centre by 0.1 eV, or by 0.3 for an early metal's d and 0.7 for a metal's p."}, "notes": ["Our DFT code projects the states on free atoms' orbitals, made orthogonal by Löwdin's method, and our own script averages over energy, so counts and shares are approximate.", "A shell's centre is the mean energy of the middle 80% of its filled states, over all its element's atoms, and its marks are the means around their 10% and 90% points. Its count includes its share of the bonds, so a formally empty shell has one too.", "Energies are from the Fermi level, and states are counted down to −12 eV, or −17 for Ge 4s and Ge 4p. A shell may have gaps between its marks, so its centre is a mean and needn't be a level. Weight in a distant band can pull a mark far out, and the centre too.", "Densities of states are of both spins, and are converged to about 5%, except beside narrow peaks and in dips. Those at the Fermi level are averaged over about 0.1 eV, so beside a steep edge they take in its tail.", "The rest of the states lies in shells that aren't named, such as most elements' outer s, or in no orbital, as between the atoms. Most metals' empty p shells aren't projected on, so their neighbours' counts and shares take in part of that weight."], "caution": "The crystal's structure or ground state is in some doubt; see the notes after the results.", "values": {"filled_shells": {"Cu 3d": {"electrons_per_atom": 9.7, "centre_eV": -3.82, "lower_mark_eV": -4.9, "upper_mark_eV": -2.7}, "Ge 4s": {"electrons_per_atom": 1.7, "centre_eV": -8.94, "lower_mark_eV": -11.1, "upper_mark_eV": -3.5}, "Ge 4p": {"electrons_per_atom": 3.8, "centre_eV": -3.29, "lower_mark_eV": -6.3, "upper_mark_eV": -0.8}}, "states_at_the_fermi_level_per_eV_per_atom": 0.24, "mean_states_per_eV_per_atom_in_ranges_from_the_fermi_level": {"−1.5 to 0 eV": 0.28, "−0.3 to 0 eV": 0.23, "0 to 0.3 eV": 0.22, "0 to 1.5 eV": 0.27}, "shares_at_the_fermi_level_percent": {"Ge 4p": 52, "Cu 3d": 11, "Ge 4s": 6, "the rest": 31}, "states_at_the_fermi_level_per_eV_per_atom_of_its_element": {"Cu 3d": 0.08, "Ge 4s": 0.045, "Ge 4p": 0.37}}, "structure": {"cell": {"a": 3.985, "c": 12.432}, "sites": [["Mg", "4e", 0, 0, 0.158], ["Cu", "4c", 0, 0.5, 0], ["Ge", "4e", 0, 0, 0.3781]], "relaxed_in": "r²SCAN", "starting_structure": "a calculated one from the Alexandria database"}, "ground_state": {"method": "r²SCAN", "program": "our DFT code", "energy_above_hull_meV_per_atom": 35, "magnetic_order": "none"}, "notes_on_the_results": {"notes": ["Within 1.5 eV of the Fermi level the density of states, per eV and atom and averaged over about 0.1 eV, is highest (0.33) at the lower end of that range. Within 1.5 eV of the Fermi level it is lowest (0.20) at +0.30 eV.", "The remaining notes are on the crystal's structure and ground state.", "Another structure of this formula, one from Alexandria in space group P4/nmm, lies 28 meV per atom below the crystal."]}, "run_times": {"this_property": ["Our DFT code, r²SCAN single point with density of states (6 atoms, 9×9×9 k-mesh, 17×17×17 k-mesh for the density of states): 12 s on 16 vCPUs (AMD EPYC)."]}}